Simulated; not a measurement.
{"formula": "La6ZnGe2S14", "space_group": "P3", "property": "spin–orbit splittings at the band edges", "method": {"name": "r²SCAN with spin–orbit coupling", "program": "dft", "known_error": "In our tests on 11 semiconductors with no atom heavier than tellurium, r²SCAN's split-off energies were typically 5% under the measured ones (in Carrier and Wei, arXiv:cond-mat/0403409), while its gaps are usually too narrow, and its spin splittings have had only one test against measurement (Sakano et al., arXiv:1205.3005)."}, "notes": ["The bands, and so the gap, were made self-consistent with spin–orbit coupling, with no atom moved.", "The remaining notes are on the crystal's structure and ground state.", "The gap in r²SCAN is typically 20 to 30% too narrow, by our tests."], "caution": "Some of these results are doubtful; see the notes after them.", "values": {"r²SCAN_gap_without_the_coupling_eV": 2.33, "r²SCAN_gap_with_the_coupling_eV": 2.31, "valence_top_at": "Γ", "conduction_bottom_at": "K", "valence_spin_splitting_meV": 0, "valence_spin_splitting_coefficient_α_eV_Å": "under 0.05", "conduction_spin_splitting_meV": 2}, "structure": {"cell": {"a": 10.365, "c": 5.853}, "sites": [["La", "3d", 0.125, 0.3547, 0], ["La", "3d", 0.357, 0.2301, 0.4952], ["Zn", "1a", 0, 0, 0.7433], ["Ge", "1b", "1/3", "2/3", 0.4188], ["Ge", "1c", "2/3", "1/3", 0.91], ["S", "1b", "1/3", "2/3", 0.7905], ["S", "1c", "2/3", "1/3", 0.2827], ["S", "3d", 0.0868, 0.2418, 0.5277], ["S", "3d", 0.1082, 0.5868, 0.2696], ["S", "3d", 0.2442, 0.159, 1.0015], ["S", "3d", 0.522, 0.1077, 0.7632]], "relaxed_in": "r²SCAN", "starting_structure": "a guess, made by putting other elements into another crystal's structure, and relaxing or resizing it with learned potentials"}, "ground_state": {"method": "r²SCAN", "program": "dft", "energy_above_hull_meV_per_atom": 0, "magnetic_order": "none"}, "notes_on_the_results": {"notes": ["Without the coupling, the valence edge at Γ has three levels within 116 meV. With it, the second pair of levels there lies 95 meV lower than the first, and the third 207 meV lower. The closest fit to one threefold level has a split-off energy of 136 meV. That doesn't count as a value, since without the coupling another level lies only 212 meV beyond them, and may be among those pairs.", "Without the coupling, the conduction edge isn't a threefold level that lies clear of the other bands, so it gets no split-off energy.", "Spins at the valence edge: the band's two branches lie within 1 meV of each other. Near Γ they have no splitting that is linear in k, or one with a coefficient under 0.05 eV Å. The fit gives about 0.042, which is too small to be resolved here.", "Spins at the conduction edge: the band's two branches lie 1.9 meV apart. The edge is a valley away from the k-points at which time reversal makes them meet, so it has no linear coefficient."]}, "run_times": {"this_property": ["r²SCAN+SOC single point with band energies (23 atoms, 24 k-points, with a search for the band edges over many further k-points): 1.9 min on 16 vCPUs (AMD EPYC)."]}}